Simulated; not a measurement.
{"material": "amorphous Ti₄₃La₃₁Ta₂₁Nb₅ oxide", "family": "optical oxide films and glasses", "design": {"base": "Ti", "second": "Nb", "second_percent": 5, "third": "Ta", "third_percent": 21, "fourth": "La", "fourth_percent": 31}, "nominal_atomic_percent": {"La": 10.42, "Nb": 1.68, "O": 66.39, "Ta": 7.06, "Ti": 14.45}, "method": "One cell of this glass, which learned potentials quenched from the melt and DFT then relaxed. One cell's values scatter about the glass's. Springs kept the hot anions from pairing. So fast a quench leaves more disorder than a real glass has, and the composition may really crystallise or unmix. VASP then calculated the cells in r²SCAN+rVV10 at one k-point, without spin. A cell counts as relaxed if no force is over 0.15 eV/Å. A learned potential proposes how the ions follow a strain or a field, and directions in which it slides are pinned. That can leave one cell's modulus a fifth too high. The moduli are Voigt's averages, an upper bound. Neighbours are counted within 1.32 times the cation's usual distance to its three nearest anions, and their means are over the cations. The mean bond length averages each kind of bond's median. The formation energy is from the elements' crystals and molecules, whose runs had their own cutoff and k-meshes, with no correction. The electrons' responses are plain r²SCAN's. The spectrum is of independent electrons on a finer mesh, with the empty bands raised by HSE06's shift. Tauc's line is fitted where α is 30,000 to 200,000 per cm, and no gap is given where it ends well below the cells' lowest transitions. The index is at 633 nm, from ε∞ in a finite field, with that spectrum's dispersion.", "check_against_measurements": {"summary": "Against measurements on dense films and bulk glasses of oxides and oxynitrides, this method's mean error, and its root-mean-square error in a change, were: density 1% low and 5% (45 cases); Young's modulus 18% low and 21% (29 cases); index 1% high and 3% (34 cases); dielectric constant κ 3% low and 37% (76 cases); Tauc gap 13% low and 23% (31 cases, and 1 with no value). Over amorphous materials of all sorts, they were 1% high and 2% for 50 bond lengths, and 1% high and 13% for 53 coordination numbers. No formation energy or thermal conductivity was compared.", "properties": {"density": {"bar": "met", "least_change_taken_as_resolved": "12%"}, "Young's modulus": {"bar": "missed, with an error in a change of 21% (23% among films), against a bar of 11% and 64% for predicting no change", "least_change_taken_as_resolved": "26%"}, "refractive index": {"bar": "missed, with an error in a change of 4.1% among films, against a bar of 3.5% and 19% for predicting no change", "least_change_taken_as_resolved": "7%"}, "dielectric constant κ": {"bar": "missed, with an error in a change of 37% (45% among films), against a bar of 15% and 90% for predicting no change", "least_change_taken_as_resolved": "57%"}, "Tauc gap": {"bar": "missed, with an error in a change of 23%, against a bar of 9% and 39% for predicting no change", "least_change_taken_as_resolved": "26%"}, "mean bond length": {"bar": "missed, with an error in a change of 2.7% among films, against a bar of 2% and 22% for predicting no change", "least_change_taken_as_resolved": "4%"}, "mean coordination number": {"bar": "missed, with an error in a change of 13% (15% among films), against a bar of 10% and 69% for predicting no change", "least_change_taken_as_resolved": "17%"}}}, "known_limit": "In the comparison with measurements, five of nine films with much La or Zr had a calculated κ of 1.6 to 1.8 times the measured one, though two of LaLuO₃ had a third too little. So a rise in κ that comes from adding either may not be real.", "atoms_in_the_cell": {"La": 10, "Nb": 1, "O": 65, "Ta": 7, "Ti": 15}, "density_g_per_cm3": 5.826, "youngs_modulus_gpa": 100.478, "mean_coordination": 6.242, "mean_bond_length_angstrom": 2.147, "formation_energy_ev_per_atom": -3.417, "bulk_modulus_gpa": 95.075, "shear_modulus_gpa": 37.949, "failures": [], "structure_from_the_learned_potential": {"cubic_cell_side_angstrom": 10.917, "positions_angstrom": {"La": [[0.844, 4.924, 6.704], [8.344, 5.233, 8.715], [5.292, 10.848, 6.906], [0.649, 5.619, 10.712], [3.883, 7.194, 6.131], [0.436, 3.111, 2.75], [8.806, 2.583, 5.693], [6.683, 8.255, 3.622], [5.959, 10.72, 0.29], [10.444, 2.049, 9.844]], "Nb": [[5.988, 4.692, 6.012]], "O": [[4.731, 4.615, 1.612], [10.184, 8.75, 0.593], [7.463, 9.013, 1.273], [7.524, 4.567, 4.889], [3.198, 8.747, 7.885], [10.886, 10.761, 2.03], [1.514, 2.781, 6.11], [10.724, 7.292, 8.976], [2.077, 6.435, 8.039], [4.205, 4.908, 6.912], [6.262, 2.183, 0.167], [1.188, 8.4, 2.538], [9.772, 1.207, 7.523], [0.609, 5.599, 2.265], [0.674, 9.504, 7.711], [10.008, 4.161, 4.287], [5.121, 0.513, 2.414], [3.12, 5.308, 10.766], [7.295, 2.085, 2.83], [8.902, 9.896, 3.409], [6.417, 0.739, 8.874], [7.764, 4.382, 1.506], [4.495, 2.092, 7.609], [5.188, 5.961, 4.548], [8.071, 9.823, 6.846], [6.075, 6.762, 1.964], [1.363, 3.428, 0.494], [3.233, 6.485, 2.478], [4.752, 8.265, 0.276], [6.775, 1.254, 5.344], [4.975, 3.943, 9.459], [3.965, 10.464, 9.772], [2.82, 3.523, 2.712], [1.864, 8.256, 10.433], [10.201, 1.488, 4.166], [5.048, 3.429, 4.415], [8.508, 6.595, 2.994], [1.822, 1.418, 9.011], [8.089, 3.024, 9.644], [10.531, 4.318, 9.102], [4.473, 6.683, 9.24], [8.096, 7.601, 8.584], [1.694, 10.7, 4.175], [0.894, 10.848, 10.656], [9.725, 2.708, 1.075], [2.717, 0.219, 6.72], [6.485, 6.188, 6.97], [4.297, 0.638, 4.692], [8.326, 0.57, 0.665], [2.027, 8.265, 5.303], [2.754, 10.42, 1.394], [6.854, 3.48, 7.346], [9.413, 5.132, 6.595], [6.536, 5.911, 10.608], [3.614, 1.918, 0.295], [10.593, 10.048, 5.634], [4.282, 9.004, 3.567], [10.908, 6.616, 4.761], [5.802, 8.662, 5.876], [5.889, 8.969, 8.485], [2.312, 3.825, 8.412], [8.182, 7.422, 5.49], [2.486, 5.549, 4.667], [9.412, 9.899, 9.229], [9.096, 6.453, 10.887]], "Ta": [[6.298, 2.556, 9.155], [5.706, 1.727, 3.895], [9.139, 5.86, 4.696], [4.882, 6.327, 0.439], [9.059, 10.002, 1.529], [1.471, 6.763, 3.417], [2.624, 2.039, 7.424]], "Ti": [[9.38, 8.136, 9.786], [1.556, 9.86, 5.959], [3.179, 3.587, 0.884], [3.548, 10.503, 3.244], [9.743, 10.344, 7.461], [1.179, 9.458, 0.953], [7.752, 6.106, 1.264], [7.266, 8.162, 6.964], [1.544, 8.136, 8.633], [3.675, 4.987, 8.733], [3.99, 5.022, 3.364], [10.671, 10.75, 3.902], [7.885, 2.593, 1.157], [4.415, 8.563, 9.337], [2.661, 0.539, 10.52]]}}, "structure_relaxed_by_dft": {"cubic_cell_side_angstrom": 10.87, "positions_angstrom": {"La": [[0.819, 4.923, 6.656], [8.292, 5.212, 8.69], [5.216, 10.783, 6.899], [0.606, 5.627, 10.665], [3.858, 7.194, 6.075], [0.43, 3.091, 2.767], [8.772, 2.571, 5.663], [6.64, 8.281, 3.666], [6.078, 10.529, 0.112], [10.427, 2.067, 9.818]], "Nb": [[5.937, 4.639, 5.996]], "O": [[4.746, 4.617, 1.627], [10.382, 8.634, 0.579], [7.819, 8.743, 0.629], [7.497, 4.566, 4.895], [3.138, 8.744, 7.8], [10.869, 10.683, 2.011], [1.465, 2.776, 6.061], [10.641, 7.352, 9.046], [2.035, 6.405, 8.037], [4.171, 4.911, 6.887], [6.177, 2.069, 0.154], [1.321, 8.416, 2.54], [9.694, 1.229, 7.524], [0.625, 5.601, 2.245], [0.622, 9.53, 7.709], [9.981, 4.147, 4.312], [5.379, 0.138, 2.481], [3.088, 5.311, 10.747], [7.252, 2.126, 2.792], [8.772, 9.749, 3.245], [6.443, 0.724, 8.762], [7.659, 4.384, 1.492], [4.483, 2.104, 7.566], [5.199, 5.934, 4.534], [8.005, 9.772, 6.886], [6.04, 6.874, 1.965], [1.343, 3.398, 0.49], [3.27, 6.457, 2.437], [4.703, 8.318, 0.286], [6.74, 1.16, 5.304], [4.939, 3.938, 9.418], [3.984, 10.495, 9.674], [2.817, 3.507, 2.723], [2.002, 8.264, 10.34], [10.098, 1.434, 4.115], [5.073, 3.38, 4.414], [8.437, 6.576, 2.989], [1.823, 1.421, 8.965], [8.022, 3.031, 9.712], [10.476, 4.293, 9.045], [4.41, 6.685, 9.239], [8.048, 7.577, 8.58], [1.614, 10.632, 4.181], [0.941, 10.834, 10.647], [9.672, 2.71, 1.1], [2.697, 0.237, 6.674], [6.447, 6.161, 6.96], [4.172, 0.689, 4.554], [8.305, 0.563, 0.702], [1.93, 8.208, 5.314], [2.845, 10.413, 1.384], [6.86, 3.459, 7.332], [9.375, 5.178, 6.588], [6.452, 5.93, 10.598], [3.626, 1.958, 0.334], [10.458, 9.987, 5.63], [4.19, 8.845, 3.729], [10.843, 6.618, 4.69], [5.765, 8.647, 5.873], [5.813, 8.93, 8.477], [2.29, 3.812, 8.37], [8.128, 7.423, 5.477], [2.501, 5.543, 4.637], [9.335, 9.894, 9.292], [9.071, 6.333, 10.852]], "Ta": [[6.246, 2.533, 9.138], [5.725, 1.648, 3.844], [9.075, 5.867, 4.684], [4.801, 6.377, 0.488], [9.147, 9.933, 1.424], [1.497, 6.758, 3.406], [2.6, 2.057, 7.373]], "Ti": [[9.179, 8.147, 9.906], [1.506, 9.82, 5.958], [3.147, 3.606, 0.9], [3.614, 10.366, 3.198], [9.653, 10.312, 7.494], [1.275, 9.393, 0.92], [7.694, 6.117, 1.248], [7.202, 8.105, 6.98], [1.448, 8.1, 8.596], [3.634, 4.99, 8.709], [4.017, 4.977, 3.36], [10.608, 10.65, 3.904], [7.833, 2.616, 1.096], [4.289, 8.547, 9.287], [2.696, 0.593, 10.478]]}}, "run_times": ["melt and quench on the learned potential PET-MAD-S 1.6 (with VASP's single points, to correct its pressure), 6 runs (98 to 104 atoms): 4,881 to 13,290 s each on 4 vCPUs (Intel Xeon).", "r²SCAN+rVV10 relaxation in VASP, 6 runs (98 to 104 atoms): 1,000 to 2,922 s each on 16 vCPUs (AMD EPYC, Intel Xeon).", "r²SCAN response to a field in VASP, 4 runs (98 to 104 atoms): 3,378 to 5,122 s each on 16 vCPUs (AMD EPYC).", "r²SCAN+rVV10 force constants in VASP, 4 runs (98 to 104 atoms): 697 to 1,717 s each on 16 vCPUs (AMD EPYC, Intel Xeon).", "r²SCAN+rVV10 elastic constants in VASP, with no result: 1,606 s on 16 vCPUs (Intel Xeon).", "HSE06 levels in VASP, 4 runs (98 to 104 atoms): 271 to 594 s each on 16 vCPUs (AMD EPYC, Intel Xeon).", "r²SCAN optical spectrum in VASP, 4 runs (98 to 104 atoms): 1,117 to 1,932 s each on 16 vCPUs (AMD EPYC).", "r²SCAN response to a field in VASP (again, by damped steps, as the Born charges had missed their sum rule) (98 atoms): 1,943 s on 16 vCPUs (Intel Xeon).", "r²SCAN+rVV10 elastic constants in VASP, 5 runs (98 to 104 atoms): 1,268 to 4,589 s each on 16 vCPUs (AMD EPYC, Intel Xeon)."]}